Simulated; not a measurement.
{"step": "H in the O vacancy → the vacancy + H on a nearby anion, in a cell of charge +1", "site": "a vacancy of O", "place": "2.8 Å into the amorphous Al₂O₃ from interface 1, the upper As-terminated (001) face of In₀.₅Ga₀.₅As under Al₂O₃", "stack": "Al₂O₃ on As-terminated In₀.₅Ga₀.₅As(001)", "series": ["the reactions of one O vacancy (at O132, a vacancy of O) in a stack of Al₂O₃ on As-terminated In₀.₅Ga₀.₅As(001), by the reagent", "the step H in the O vacancy → the vacancy + H on a nearby anion, in a cell of charge +1, at the O vacancy of amorphous Al₂O₃ in a stack of Al₂O₃ on As-terminated In₀.₅Ga₀.₅As(001), by its depth at interface 1, the upper As-terminated (001) face of In₀.₅Ga₀.₅As under Al₂O₃"], "model": "The clean cell has 247 atoms and is 11.8 × 11.7 Å in the plane. It repeats 20 Å of In₀.₅Ga₀.₅As and 12 Å of amorphous Al₂O₃, with no vacuum. The cell is a periodic stack of 20 Å of In₀.₅Ga₀.₅As(001), at its own r²SCAN lattice in the plane, and 12 Å of amorphous Al₂O₃, of about 3.2 g/cm³. The alloy is ordered, with In and Ga in alternate planes that are normal to the interface. The channel's two faces have 13 As–Al and 4 As–H bonds, and 4 As–As between their own atoms. The film has just enough oxygen to close every shell. The learned potentials NEP89 and PET-MAD melted the film and cooled it over about 110 ps, with restraints that kept the faces' chosen bonds, the layers and a small dipole, and kept it from crystallising. It was chosen from several such quenches for a clean gap and a weak field in the channel, in r²SCAN. r²SCAN made and undid 12 defects in it, to let it settle, and relaxed its atoms and its period. A real interface has many local structures, and this is only one model. Its faces' As was allowed to bond to the film's metal but not to O, which sets a large dipole. Seven As atoms there are threefold. In HSE06 the film's bands, and probably its defects' levels with them, lie 1.7 eV lower against the channel than on a cation-terminated (001) face, and the barrier for electrons is 1.1 eV in place of 2.8. Measured barriers are nearer the latter.", "method": "Plane-wave PAW DFT in our DFT code, with waves that fade out about a cutoff of 510 eV and end at 561, the one k-point (¼, ¼, ¼) and 0.01 eV of Gaussian smearing. A model of springs sketched routes for this step, with its possible partners and the sides from which they meet. A learned potential followed those, and proposed 4 routes. The meta-GGA r²SCAN took a single point at each one's top, and relaxed the ends of each, with all atoms free in a fixed lattice. It ran a climbing-image nudged elastic band of five inner images on 2 of them, and the one with about the lowest top is given, with a preference for the named bonds and for low ends. The screened hybrid HSE06 then relaxed that route's ends and band again. The values in the double range-separated hybrid HISS are single points on HSE06's structures. A charge's periodic images are removed by this study's own solution of Komsa and Pasquarello's model for layered dielectrics. A band edge is the bulk's in the same functional, lined up by the potential in its layer. Every functional's start, top and end were solved with a search for lower electronic states. This is one step at one site of one model, and another mechanism can be lower. The energies have no vibrations, tunnelling or temperature.", "known_errors": "Against 10 measured activation energies of H₂'s reaction with dangling bonds and of the H's loss, with zero-point terms, HSE06 was 0.35 eV off on average (16% of their size). That missed our marks, but beat predicting no change between like cases. The others' mean misses were: HISS 0.36 eV (17%), r²SCAN 0.39 eV (18%). At the Si and Ge of a channel, its barriers counted from H₂ in the gas were on average 0.33 eV too low (21%), and its energies to free an H atom 0.48 eV too high (18%). Some of the measured barriers count from H₂ dissolved in the oxide, which could move that first error by 0.1 eV (6%) either way. Those are all in Si, SiGe, SiC or SiO₂, and no other material's, passivant's or step's energy was checked. In 162 cases drawn at random, a wider search from another seed found a top over 0.1 eV lower in r²SCAN for 11, by up to 1.05 eV (65% of its barrier). In 124 cases, VASP's r²SCAN barrier on the same structures differed by 0.01 eV on average (0.9%).", "notes": ["In HSE06, HISS and r²SCAN the start has spin or a change of bonds elsewhere in the stack. Its energy then depends on this thin cell, so no barrier or reaction energy uses it.", "In HSE06, HISS and r²SCAN the top has spin or a change of bonds elsewhere in the stack. Its energy then depends on this thin cell, so no barrier or reaction energy uses it.", "In HSE06, HISS and r²SCAN the end has spin or a change of bonds elsewhere in the stack. Its energy then depends on this thin cell, so no barrier or reaction energy uses it."], "conventions": "The reaction energy is the end's less the start's. Each is this route's own local minimum, with the reactants or the products side by side, and their lowest form can lie well under it. Atoms keep their numbers in the clean stack, but for added ones and the site's own H, which follow those, and z runs across the layers. Each near atom is given in one periodic image, so a bond may cross the cell's edge. An IAO charge is an atom's charge in our DFT code's intrinsic atomic orbitals. This thin cell's gap is wider than the bulk's, so it can hold a carrier on atoms that it would leave in a thick layer.", "bonds_in_HSE06": {"broken": ["Al157–H248", "Al158–H248", "Al171–O246"], "formed": ["Al157–Al158", "O246–H248"]}, "paths": {"HSE06": {"distance_along_it_angstrom": [0.0, 0.48, 0.93, 1.44, 1.99, 2.27, 2.6], "uncorrected_energy_eV": [0.0, 0.05, 0.21, 0.96, 2.07, 1.97, 1.93], "lengths_angstrom": {"Al114–H248": [3.13, 3.08, 2.91, 2.6, 2.33, 2.27, 2.26], "Al157–Al158": [3.08, 3.06, 3.0, 2.88, 2.75, 2.69, 2.67], "Al157–H248": [1.71, 1.7, 1.72, 1.81, 2.04, 2.21, 2.38], "Al158–H248": [1.69, 1.68, 1.69, 1.85, 2.21, 2.39, 2.53], "Al171–O246": [2.0, 2.17, 2.49, 2.63, 2.76, 2.77, 2.77], "O246–H248": [2.8, 2.73, 2.46, 1.89, 1.22, 1.04, 1.0]}}, "r²SCAN": {"distance_along_it_angstrom": [0.0, 0.39, 0.77, 1.26, 1.69, 2.11, 2.5], "uncorrected_energy_eV": [0.0, 0.02, 0.1, 0.47, 1.44, 2.12, 2.07], "lengths_angstrom": {"Al114–H248": [3.12, 3.1, 3.01, 2.75, 2.49, 2.31, 2.26], "Al157–Al158": [3.08, 3.06, 3.04, 2.94, 2.84, 2.74, 2.68], "Al157–H248": [1.71, 1.7, 1.7, 1.76, 1.88, 2.08, 2.32], "Al158–H248": [1.69, 1.67, 1.68, 1.74, 1.97, 2.25, 2.48], "Al171–O246": [2.02, 2.12, 2.42, 2.6, 2.69, 2.77, 2.78], "O246–H248": [2.8, 2.78, 2.65, 2.19, 1.68, 1.18, 1.03]}}}, "hydrogen's_vibrations_in_r²SCAN": {"moving_atoms_with_all_others_held": ["H248"], "harmonic_modes_per_cm": {"start": [853, 1120, 1824], "top": ["738i", 1100, 1341], "end": [809, 1252, 2452]}, "zero_point_energy_to_add_eV": {"barrier": {"H": -0.084, "D": -0.059}, "reverse_barrier": {"H": -0.129, "D": -0.091}, "reaction_energy": {"H": 0.044, "D": 0.031}}}, "electrons_in_HSE06": {"gap of In₀.₅Ga₀.₅As, eV": 0.52, "start": {"iao_charges": {"H248": -0.25, "Al158": 1.23, "Al114": 0.85, "Al157": 1.24, "O246": -0.93}}, "top": {"iao_charges": {"H248": 0.2, "Al158": 0.96, "Al114": 0.83, "Al157": 1.0, "O246": -0.84}}, "end": {"iao_charges": {"H248": 0.34, "Al158": 0.88, "Al114": 0.81, "Al157": 0.92, "O246": -0.78}}}, "ends_in_HSE06": {"start": [{"atom": "H248", "bonds_angstrom": {"Al158": 1.69, "Al157": 1.712}, "bond_angles_degrees": [129.9]}, {"atom": "Al158", "bonds_angstrom": {"H248": 1.69, "O116": 1.8, "O219": 1.815, "O143": 1.833, "O198": 1.921}}, {"atom": "Al114", "bonds_angstrom": {"O246": 1.808, "O191": 1.881, "As103": 2.426, "As102": 2.487}, "bond_angles_degrees": [85.6, 86.5, 95.5, 119.9, 126.9, 130.3]}, {"atom": "Al157", "bonds_angstrom": {"H248": 1.712, "O168": 1.842, "O125": 1.842, "O154": 1.864, "O137": 1.919}}, {"atom": "O246", "bonds_angstrom": {"Al180": 1.736, "Al114": 1.808, "Al171": 1.998}, "bond_angles_degrees": [82.8, 93.6, 176.3]}], "end": [{"atom": "H248", "bonds_angstrom": {"O246": 1.003}}, {"atom": "Al158", "bonds_angstrom": {"O116": 1.839, "O143": 1.886, "O219": 1.904, "O198": 1.963, "Al157": 2.666}}, {"atom": "Al114", "bonds_angstrom": {"O246": 1.888, "O191": 1.897, "As103": 2.401, "As102": 2.465}, "bond_angles_degrees": [92.6, 94.2, 94.7, 110.1, 122.0, 133.6]}, {"atom": "Al157", "bonds_angstrom": {"O125": 1.87, "O168": 1.878, "O154": 2.001, "O137": 2.043, "Al158": 2.666}}, {"atom": "O246", "bonds_angstrom": {"H248": 1.003, "Al180": 1.842, "Al114": 1.888}, "bond_angles_degrees": [98.5, 101.1, 143.4]}]}, "near_atoms_in_HSE06_angstrom": {"start": {"H248": [0.79, -0.17, 0.83], "O246": [-0.98, 0.9, -1.06], "Al157": [-0.06, 0.84, 1.91], "Al158": [1.39, -1.73, 1.05], "O154": [-1.68, 0.09, 1.38], "Al114": [0.55, 1.17, -1.98], "Al180": [-2.45, 0.74, -0.15], "O191": [0.87, 2.56, -0.75], "O116": [1.18, -2.63, -0.5], "Al213": [-1.79, -1.71, 1.45], "O148": [-1.85, -2.23, -0.3], "O219": [-0.15, -2.46, 1.66], "O168": [1.29, 2.09, 1.87], "Al236": [-0.48, -3.25, -0.85], "O198": [3.12, -1.07, 0.55], "O151": [-2.52, 2.52, 0.05], "Al171": [-1.06, 2.89, -1.08], "O125": [0.35, -0.16, 3.4], "As102": [2.08, -0.56, -2.89], "O143": [2.18, -2.01, 2.68], "O128": [-4.11, 0.16, -0.47], "As103": [-0.79, 2.52, -3.5], "Al230": [4.07, 0.0, 1.61], "Al166": [2.01, -0.71, 3.91]}, "top, those over 0.1 Å from the start": {"H248": [0.0, 0.0, 0.0], "O246": [-0.72, 0.35, -0.91], "Al158": [1.31, -1.47, 1.01], "O154": [-1.76, 0.12, 1.44], "Al180": [-2.35, 0.66, -0.18], "Al236": [-0.48, -3.15, -0.76], "O198": [3.12, -0.93, 0.51], "O151": [-2.34, 2.47, -0.06], "Al171": [-0.97, 3.09, -1.13], "As103": [-0.86, 2.38, -3.43]}, "end, those over 0.1 Å from the start": {"H248": [-0.29, -0.08, -0.34], "O246": [-0.83, 0.35, -1.07], "Al157": [0.1, 0.75, 1.85], "Al158": [1.32, -1.47, 1.03], "O191": [0.76, 2.55, -0.73], "O116": [1.2, -2.54, -0.47], "Al236": [-0.46, -3.16, -0.71], "O151": [-2.37, 2.48, -0.09], "Al171": [-1.0, 3.11, -1.15], "As103": [-0.88, 2.43, -3.46]}}, "other_routes_in_r²SCAN": ["Its top lies 0.00 eV over the given one's."], "run_times": ["r²SCAN relaxation in our DFT code (247 atoms): 162 s on 16 vCPUs (AMD EPYC).", "r²SCAN single point with a search for lower states in our DFT code, 3 runs (247 atoms): 108 to 493 s each on 32 vCPUs (AMD EPYC, Intel Xeon).", "sketches of the reaction's routes from a model of springs: 3 s on 2 vCPUs (Intel Xeon).", "searches for saddles and their ends with a learned potential, and not DFT (247 atoms): 31 s on one shared H100.", "r²SCAN single point in our DFT code, 4 runs (247 atoms): 69 to 187 s each on 16 vCPUs (AMD EPYC, Intel Xeon).", "r²SCAN relaxation of a reaction's end in our DFT code, 8 runs (247 atoms): 268 to 824 s each on 16 vCPUs (AMD EPYC, AMD EPYC 9755, Intel Xeon).", "r²SCAN elastic band in our DFT code, 2 runs (247 atoms): 56 to 63 s each on one H100.", "r²SCAN single point with a search for lower states in our DFT code (247 atoms): 17 s on one H100.", "HSE06 relaxation in our DFT code (247 atoms): 280 s on 32 vCPUs (AMD EPYC).", "HSE06 single point with a search for lower states in our DFT code (247 atoms): 54 s on one H200.", "HSE06 relaxation of a reaction's end in our DFT code (247 atoms): 250 s on 32 vCPUs (AMD EPYC).", "HSE06 relaxation of a reaction's end in our DFT code (247 atoms): 33 s on one H100.", "HSE06 elastic band in our DFT code (247 atoms): 120 s on one H100.", "HSE06 single point with a search for lower states in our DFT code, 3 runs (247 atoms): 53 to 65 s each on one H100.", "HISS single point with a search for lower states in our DFT code, 3 runs (247 atoms): 68 to 70 s each on one H100.", "HISS single point with a search for lower states in our DFT code (247 atoms): 81 s on one H200.", "r²SCAN displacements of hydrogen in our DFT code, 3 runs (247 atoms): 246 to 360 s each on 16 vCPUs (AMD EPYC, Intel Xeon)."]}